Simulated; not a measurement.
{"formula": "La2MnZrS6", "space_group": "P2_1/c", "property": "phonon spectrum", "method": {"name": "harmonic phonons by finite displacements in r²SCAN", "program": "The DFT code for the forces and phonopy 4.13 for the interpolation, with our own scripts for the force constants and sums", "known_error": "In our tests of r²SCAN on magnetic insulators, mostly with a U, the highest optical frequency at Γ, without any longitudinal shift, was typically 1% from the measured one and at worst 35% (17 crystals), and the entropy, which lacks the spins' part, up to 22% too low (4)."}, "notes": ["The force constants are from frozen waves at 8 distinct wavevectors, on a superlattice that is at least 13 Å across.", "Its magnetic state has less symmetry than its space group, as has any distortion that comes with it, which can split modes, and where it makes two kinds of one named point, the softer is listed.", "The LO–TO splitting is from Born charges and ε∞ found by perturbation theory with PBEsol+U, on the crystal as relaxed in PBEsol+U, with a U of 3.9 eV on Mn, so the longitudinal modes and the highest frequency are less sure than the rest.", "The sums over the modes are given whether or not the crystal survives to each temperature, and leave out anharmonicity, thermal expansion and the spins' part.", "An instability between the calculated wavevectors could be missed, as could a weak one to a uniform strain.", "The Debye temperature is that of a Debye spectrum with the same mean frequency, and can lie far from the usual one, which rests on the sound waves.", "The dispersion's lines are in the reciprocal axes of the conventional cell, and run from Γ up to the wave that doubles the primitive cell. A point with * is interpolated, which is least sure for the lowest branches, and can make a real mode imaginary. At ζ = 0 the longitudinal modes have their shift for that direction. The moments make some equivalent directions unlike. Each line is only one of those, and its indices don't say which.", "Wavevectors q are in the reciprocal axes of the conventional cell.", "The remaining notes are on the crystal's structure and ground state.", "r²SCAN can choose the wrong magnetic order, or give one to a crystal that really has none."], "caution": "The crystal's structure or ground state is in some doubt; see the notes after the results.", "structure": {"cell": {"a": 6.564, "b": 7.227, "c": 11.515, "beta": 123.81}, "sites": [["La", "4e", 0.2122, 0.0958, 0.7467], ["Mn", "2a", 0, 0, 0], ["Zr", "2d", 0.5, 0, 0.5], ["S", "4e", 0.1252, 0.1863, 0.4435], ["S", "4e", 0.2632, 0.6914, 0.4418], ["S", "4e", 0.3657, 0.0314, 0.2472]], "relaxed_in": "r²SCAN", "starting_structure": "a calculated one from the Alexandria database"}, "values": {"has_imaginary_modes": false, "highest_frequency_cm-1": 356, "optical_frequencies_at_gamma_cm-1": [51, 73, 73, 75, 80, 81, 86, 92, 96, 97, 100, 101, 103, 106, 116, 126, 133, 144, 147, 153, 157, 162, 163, 167, 170, 171, 176, 178, 180, 180, 185, 191, 200, 202, 204, 210, 215, 216, 236, 238, 244, 247, 251, 262, 267, 268, 270, 271, 279, 282, 289, 291, 301, 302, 323, 345, 356], "frequencies_at_zone_boundary_cm-1": {"q = (1/2, 0, 0)": [34, 50, 52, 56, 61, 62, 69, 71, 72, 74, 78, 86, 122, 124, 127, 130, 130, 135, 137, 137, 140, 145, 146, 153, 155, 159, 161, 165, 168, 172, 172, 183, 184, 187, 188, 188, 198, 212, 214, 221, 222, 226, 232, 241, 246, 251, 257, 267, 268, 270, 275, 280, 287, 290, 295, 302, 338, 344, 354, 355], "q = (0, 0, 1/2)": [40, 40, 52, 52, 64, 64, 78, 78, 86, 86, 91, 91, 97, 97, 103, 103, 123, 123, 132, 132, 147, 148, 158, 158, 160, 160, 168, 168, 171, 171, 176, 176, 185, 185, 200, 200, 205, 205, 210, 210, 239, 240, 244, 244, 251, 251, 261, 261, 274, 274, 277, 277, 283, 283, 289, 290, 342, 343, 354, 354], "q = (1/2, 0, 1/2)": [44, 44, 55, 55, 57, 57, 71, 71, 75, 75, 94, 94, 96, 96, 120, 120, 127, 127, 139, 139, 146, 146, 154, 154, 160, 160, 166, 167, 168, 168, 179, 179, 191, 191, 196, 196, 204, 204, 210, 210, 229, 229, 238, 238, 248, 248, 259, 259, 271, 271, 278, 278, 295, 295, 303, 303, 330, 330, 353, 353], "q = (1/2, 1/2, 1/2)": [44, 44, 53, 53, 67, 67, 74, 74, 78, 78, 83, 84, 96, 97, 101, 101, 101, 102, 139, 139, 149, 150, 151, 151, 164, 164, 170, 170, 175, 175, 183, 183, 190, 190, 205, 205, 209, 209, 219, 220, 226, 226, 231, 231, 251, 251, 258, 258, 277, 277, 284, 284, 291, 292, 305, 305, 320, 320, 349, 349], "q = (0, 1/2, 1/2)": [46, 46, 54, 54, 64, 64, 77, 77, 78, 78, 89, 89, 120, 120, 126, 126, 130, 130, 136, 136, 144, 144, 148, 148, 156, 156, 157, 157, 172, 173, 173, 173, 189, 189, 196, 196, 202, 202, 214, 215, 224, 224, 238, 238, 256, 256, 267, 267, 274, 274, 280, 280, 283, 283, 290, 290, 348, 348, 355, 355], "q = (1/2, 1/2, 0)": [50, 50, 55, 55, 63, 63, 66, 66, 79, 79, 85, 85, 94, 94, 96, 96, 139, 139, 142, 142, 147, 147, 148, 148, 162, 162, 166, 166, 175, 175, 182, 182, 192, 192, 200, 200, 209, 209, 212, 212, 225, 225, 232, 232, 252, 252, 255, 255, 279, 279, 285, 285, 288, 288, 293, 293, 332, 332, 352, 352], "q = (0, 1/2, 0)": [53, 53, 58, 58, 67, 67, 79, 79, 84, 84, 87, 87, 91, 92, 121, 122, 130, 130, 132, 133, 135, 135, 146, 146, 156, 156, 166, 166, 174, 174, 183, 183, 184, 185, 197, 197, 209, 209, 217, 218, 223, 223, 238, 238, 256, 256, 268, 268, 276, 276, 279, 279, 286, 286, 302, 302, 337, 337, 352, 352]}, "dispersion_cm-1": {"(ζ, 0, 0)": {"ζ = 0": [0, 0, 0, 51, 73, 73, 75, 80, 81, 86, 92, 96, 97, 101, 101, 103, 107, 116, 133, 139, 144, 153, 155, 157, 162, 167, 169, 171, 171, 176, 178, 180, 185, 186, 191, 200, 204, 206, 215, 215, 236, 238, 244, 247, 251, 251, 262, 267, 270, 270, 276, 279, 282, 289, 297, 302, 323, 334, 345, 356], "ζ = 1/4*": [38, 39, 53, 59, 63, 65, 70, 73, 78, 80, 83, 93, 96, 102, 109, 116, 120, 123, 138, 141, 148, 151, 153, 153, 159, 162, 166, 167, 170, 172, 178, 181, 188, 190, 195, 197, 202, 207, 209, 214, 226, 234, 238, 246, 248, 251, 256, 267, 269, 271, 276, 283, 286, 292, 294, 297, 331, 339, 350, 356], "ζ = 1/2": [34, 50, 52, 56, 61, 62, 69, 71, 72, 74, 78, 86, 122, 124, 127, 130, 130, 135, 137, 137, 140, 145, 146, 153, 155, 159, 161, 165, 168, 172, 172, 183, 184, 187, 188, 188, 198, 212, 214, 221, 222, 226, 232, 241, 246, 251, 257, 267, 268, 270, 275, 280, 287, 290, 295, 302, 338, 344, 354, 355]}, "(0, ζ, 0)": {"ζ = 0": [0, 0, 0, 52, 73, 73, 75, 80, 81, 86, 92, 96, 97, 100, 103, 106, 106, 116, 126, 134, 147, 152, 153, 157, 163, 166, 167, 170, 171, 178, 178, 180, 180, 185, 198, 202, 204, 210, 215, 216, 223, 236, 244, 247, 247, 262, 267, 268, 270, 271, 271, 282, 287, 291, 301, 302, 323, 336, 345, 356], "ζ = 1/4*": [30, 36, 55, 59, 67, 69, 77, 78, 78, 82, 90, 93, 95, 102, 106, 111, 112, 117, 130, 134, 146, 147, 151, 157, 161, 161, 166, 170, 170, 174, 180, 182, 184, 185, 197, 200, 208, 213, 213, 213, 221, 233, 237, 244, 253, 259, 267, 268, 272, 273, 275, 282, 286, 289, 301, 302, 329, 338, 347, 355], "ζ = 1/2": [53, 53, 58, 58, 67, 67, 79, 79, 84, 84, 87, 87, 91, 92, 121, 122, 130, 130, 132, 133, 135, 135, 146, 146, 156, 156, 166, 166, 174, 174, 183, 183, 184, 185, 197, 197, 209, 209, 217, 218, 223, 223, 238, 238, 256, 256, 268, 268, 276, 276, 279, 279, 286, 286, 302, 302, 337, 337, 352, 352]}, "(0, 0, ζ)": {"ζ = 0": [0, 0, 0, 51, 73, 73, 75, 81, 81, 86, 92, 96, 97, 101, 101, 103, 109, 116, 126, 133, 144, 153, 157, 161, 162, 165, 167, 171, 173, 176, 178, 180, 183, 185, 191, 200, 204, 210, 215, 216, 236, 238, 244, 246, 247, 251, 262, 267, 268, 270, 272, 279, 282, 289, 291, 302, 323, 345, 345, 356], "ζ = 1/4*": [22, 28, 42, 50, 69, 70, 74, 78, 83, 87, 91, 92, 95, 101, 102, 106, 116, 121, 126, 136, 141, 153, 158, 158, 161, 162, 166, 171, 173, 175, 176, 178, 184, 186, 196, 200, 206, 207, 209, 214, 237, 239, 244, 246, 249, 251, 261, 264, 268, 274, 275, 279, 280, 289, 290, 293, 332, 346, 349, 356], "ζ = 1/2": [40, 40, 52, 52, 64, 64, 78, 78, 86, 86, 91, 91, 97, 97, 103, 103, 123, 123, 132, 132, 147, 148, 158, 158, 160, 160, 168, 168, 171, 171, 176, 176, 185, 185, 200, 200, 205, 205, 210, 210, 239, 240, 244, 244, 251, 251, 261, 261, 274, 274, 277, 277, 283, 283, 289, 290, 342, 343, 354, 354]}}, "density_of_states": {"bin_width_cm-1": 20, "percent_of_modes": [0, 1, 6, 9, 7, 5, 6, 9, 10, 7, 8, 6, 5, 7, 8, 1, 2, 4]}, "mean_frequency_cm-1": 182, "mean_frequency_by_element_cm-1": {"La": 99, "Mn": 136, "Zr": 160, "S": 221}, "debye_temperature_of_the_mean_frequency_K": 349, "widest_gap_cm-1": 15, "branch_groups": [{"branches": 56, "range_cm-1": [0, 305], "kinetic_energy_percent": {"S": 58, "La": 21, "Mn": 11, "Zr": 10}}, {"branches": 4, "range_cm-1": [320, 356], "kinetic_energy_percent": {"S": 90}}], "zero_point_energy_meV_per_atom": 33.9, "vibrational_free_energy_meV_per_atom": {"50 K": 33, "100 K": 30, "200 K": 11, "298 K": -17, "600 K": -148, "1000 K": -380}, "vibrational_entropy_J_per_K_mol_atoms": {"50 K": 3.5, "100 K": 10.8, "200 K": 23.5, "298 K": 32.4, "600 K": 49.2, "1000 K": 61.8}, "isochoric_heat_capacity_J_per_K_mol_atoms": {"50 K": 6.7, "100 K": 14.7, "200 K": 21.3, "298 K": 23.1, "600 K": 24.5, "1000 K": 24.8}, "isochoric_specific_heat_at_298_K_J_per_g_K": 0.375, "mean_on_site_force_constant_N_per_m": {"La": 104, "Mn": 68, "Zr": 169, "S": 102}, "rms_displacement_along_one_axis_at_298_K_Å": {"La": 0.101, "Mn": 0.108, "Zr": 0.089, "S": 0.098}, "rms_displacement_along_one_axis_at_0_K_Å": {"La": 0.039, "Mn": 0.051, "Zr": 0.039, "S": 0.053}, "rms_displacement_by_axis_at_298_K_Å": {"La": {"a": 0.109, "b": 0.087, "c": 0.106}, "Mn": {"a": 0.114, "b": 0.112, "c": 0.103}, "Zr": {"a": 0.092, "b": 0.089, "c": 0.09}, "S": {"a": 0.102, "b": 0.095, "c": 0.098}}}, "ground_state": {"method": "r²SCAN", "program": "dft", "energy_above_hull_meV_per_atom": 15, "magnetic_order": "antiferromagnetic"}, "notes_on_the_results": {"notes": ["The optical frequencies at Γ are without the shift of the longitudinal modes, which takes none above the highest.", "The zone's boundary is listed only where a wave doubles the cell. The softest mode there has 63% of its kinetic energy on La, 23% on S and 14% on Zr.", "The forces are those of its calculated antiferromagnetic order at 0 K.", "The remaining notes are on the crystal's structure and ground state.", "Without a U, the gap in r²SCAN of a compound with moments on an open d shell can be several times too narrow."]}, "run_times": {"this_property": ["r²SCAN single point, 289 runs (spin-polarised): from 48 s (40 atoms, 32 k-points) to 7.2 min (80 atoms, 16 k-points) on 16 vCPUs, summing to 11 h.", "PBEsol+U single point, 2 runs (40 atoms, spin-polarised): 16 s (12 k-points) and 39 s (48 k-points) on 16 vCPUs (AMD EPYC).", "PBEsol+U relaxation (40 atoms, 12 k-points, spin-polarised, 5 steps): 33 s on 16 vCPUs (AMD EPYC).", "PBEsol+U single point with band energies, 3 runs (40 atoms, 48 k-points, spin-polarised): from 66 s (bands at 17 k-points) to 2.2 min (bands at 103 k-points) on 16 vCPUs (AMD EPYC), summing to 5.0 min.", "PBEsol+U DFPT permittivity and Born charges with their ground state (40 atoms, 24 k-points, further k-points of its own for the field's response, spin-polarised): 9.8 min on 16 vCPUs (AMD EPYC).", "phonopy, phonon spectrum and thermal properties from given force constants (20 atoms): 8 s on 4 vCPUs (AMD EPYC).", "phonopy, phonon density of states from given force constants (20 atoms): 4 s on 4 vCPUs (AMD EPYC).", "phonopy, phonon dispersion from given force constants (20 atoms): 2 s on 4 vCPUs (AMD EPYC).", "Together these used 174 vCPU-hours."]}}